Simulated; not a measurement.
{"fragment": "N2", "formula": "N2", "face": "Al₃Ta(110)", "about": "Part of a network of reactions for the thermal atomic layer deposition of Al3Ta on itself. The slab was cut from the crystal at rev-vdW-DF2's lattice (a = 3.846, c = 8.550 Å), and is 8.1 Å thick, with its lowest 57% of atoms held and Al outermost. In rev-vdW-DF2 it had the lowest surface energy of 23 endings of 9 low-index faces that aren't polar, each in its smallest cell, at chemical potentials midway between those of the film's equilibria with its two neighbouring solids. In rev-vdW-DF2's tests of this slab with Cl, CO and an adatom, a finer k-mesh than the energies' moved an energy of adsorption by up to 0.01 eV (0.7%), a wider cell (where the site was the same) by 0.01 eV (0.6%), and more held layers by 0.04 eV (2.3%), where the percentages are of those energies' mean size.", "method": "Plane-wave PAW DFT. rev-vdW-DF2 made the structures and vibrations, from starts that learned potentials proposed, and r²SCAN+rVV10, optB88-vdW and RPBE are single points on those structures. optB88-vdW is close kin to rev-vdW-DF2, so their agreement shows little, and RPBE has no dispersion, so it binds large fragments too weakly. A star marks what is adsorbed. Each fragment is alone in its cell on a clean face, where a film that grows is crowded and rough. Energies are electronic, with no zero-point energy unless they say so. The slab is Al66Ta18, with its lowest 48 atoms held, in a cell of 1.40 nm² by 25 Å, with a dipole correction. Its k-mesh is 2×2 shifted for structures and 3×3 for energies, which are extrapolated from a Gaussian smearing of 0.2 eV. Each energy had a search for lower electronic states. rev-vdW-DF2's also tested for a magnet, and the other methods have spin only where it found one. Free molecules and solids were relaxed in rev-vdW-DF2 too, in cells and meshes of their own, and each method has one cutoff for them and the slab. Atoms count as bonded within 1.22 times the sum of their covalent radii plus 0.1 Å, and hollows of different stacking aren't told apart. Wavenumbers are with the slab held still, so by the reduced mass the stretch of a bond to one of its atoms is too low, by up to about half where that atom is much the lighter.", "search": "The learned potential PET-MAD relaxed 40 starts, which were made by docking it at random sites. It then tried 16 changes to the lowest. Another learned potential relaxed 48 more starts. DFT relaxed 5 of the proposed structures.", "known_errors": ["Against 9 binding energies of H, O and small molecules on Ru, Rh and Ir, derived from measurements, the mean absolute error was 0.33 eV (29% of the mean size) in rev-vdW-DF2, 0.49 (43%) in r²SCAN+rVV10, 0.33 (29%) in optB88-vdW and 0.29 (25%) in RPBE. In rev-vdW-DF2, all of them were too strong. RPBE's error is mostly that of NH₃ and two alkanes, which it binds too weakly or not at all. In rev-vdW-DF2, 7 differences between them of over 0.2 eV (0.61 on average) were 25% off, and 100% had the right sign. So rev-vdW-DF2 missed our pass mark (0.2 eV and 25%, with differences under 50% off and 85% right in sign). Trends between faces are barely tested. No measured case had a halogen, a precursor or a large ligand, or was on Mo or a compound.", "A random 75 early fragments were searched again, about three times as hard and from another seed. In rev-vdW-DF2 that found a state over 0.1 eV lower (3% of a mean formation energy) in 6 of them, by at most 0.8 eV. The larger ones among them had had about 50 to 65 starts on PET-MAD, where later ones have 112."], "adsorption_energy_eV": {"reaction": "N2(g) → N2*", "rev-vdW-DF2": -0.12, "r²SCAN+rVV10": -0.02, "optB88-vdW": -0.14, "RPBE": 0.71, "range": "0.85 eV, 343% of their mean size (0.12 eV without RPBE)", "signs": "differ, but only by RPBE's"}, "formation_energy_eV": {"reaction": "2 NH3(g) → N2* + 3 H2(g)", "rev-vdW-DF2": 1.57, "r²SCAN+rVV10": 1.97, "optB88-vdW": 1.4, "RPBE": 2.32, "range": "0.92 eV, 51% of their mean size (0.57 eV without RPBE)", "signs": "agree"}, "desorption": {"about": "Whole, by detailed balance with an ideal gas, assuming that every collision sticks with no barrier, on 15 sites a nm². It may react sooner. The adsorbate's atoms vibrate harmonically on a rigid slab, with imaginary modes and those under 50 cm⁻¹ raised to that, which understates the entropy of what is loosely bound.", "°C": [200, 300, 400], "rev-vdW-DF2_zero_point_change_on_adsorbing_eV": 0.03, "unbound_at_this_structure_or_too_weakly_bound_for_a_rate_in": ["rev-vdW-DF2", "r²SCAN+rVV10", "optB88-vdW", "RPBE"]}, "in_rev-vdW-DF2": {"bonded": "N to 2 Al and 1 Ta (×2)", "bonds_to_the_slab_Å": {"N1–Al(s)": [1.98, 1.98], "N1–Ta(s)": [2.23], "N2–Al(s)": [1.98, 1.98], "N2–Ta(s)": [2.23]}, "own_bonds_Å": {"N1–N2": 1.46}, "bader_charge_e": -2.76, "bader_charges_e": {"N1": -1.38, "N2": -1.38}, "work_function_eV": {"clean": 4.01, "with_it": 4.09}, "d_band_centre_of_the_bonded_atoms_when_clean_eV": 0.47, "largest_move_of_a_slab_atom_Å": 0.23, "wavenumbers_cm-1": "371 393 410 446 557 720", "poses_and_their_eV_above_it_on_the_structures_mesh": [["no bond to the slab", -0.03], ["N to 2 Al and 1 Ta (×2)", 0.0], ["N to 1 Al", 0.02]], "structure_Å": "N1 0.00 0.00 0.76; N2 0.00 -1.46 0.76; Ta(s) 0.00 -0.73 -1.35; Al(s) -1.42 1.22 0.12; Al(s) 1.42 1.22 0.12; Al(s) 1.42 -2.68 0.12; Al(s) -1.42 -2.68 0.12"}, "run_times": ["a search for a fragment's poses with the learned potential PET-MAD (86 atoms): 140 s on 16 vCPUs (Intel Xeon).", "relaxations with a learned potential, and not DFT (86 atoms): 8 s on one shared H100.", "rev-vdW-DF2 relaxation of a slab, 6 runs (84 to 86 atoms): 35 to 434 s each on 16 vCPUs (AMD EPYC, Intel Xeon).", "rev-vdW-DF2 single point on a slab, with a search for lower electronic states, 4 runs (84 to 86 atoms): 18 to 742 s each on 16 vCPUs (AMD EPYC, Intel Xeon).", "r²SCAN+rVV10 single point on a slab, with a search for lower electronic states, 2 runs (84 to 86 atoms): 126 to 151 s each on 16 vCPUs (AMD EPYC).", "optB88-vdW single point on a slab, with a search for lower electronic states, 2 runs (84 to 86 atoms): 29 to 56 s each on 16 vCPUs (AMD EPYC, Intel Xeon).", "RPBE single point on a slab, with a search for lower electronic states, 2 runs (84 to 86 atoms): 28 to 40 s each on 16 vCPUs (AMD EPYC).", "rev-vdW-DF2 force constants of an adsorbate by finite differences in the DFT code (86 atoms): 303 s on 16 vCPUs (Intel Xeon)."]}